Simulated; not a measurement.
{"formula": "TaCoCuGa", "space_group": "F-43m", "property": "orbital make-up of the electronic states", "method": {"name": "r²SCAN, with Löwdin's projections of the states", "program": "our DFT code", "known_error": "In our tests on 61 crystals, our DFT code and VASP agreed within 0.05 eV on a centre and 1 point on a share nine times in ten, but another choice of orbitals often changes a share by 10 to 60% of itself, and typically moves a centre by 0.1 eV, or by 0.3 for an early metal's d and 0.7 for a metal's p."}, "notes": ["Our DFT code projects the states on free atoms' orbitals, made orthogonal by Löwdin's method, and our own script averages over energy, so counts and shares are approximate.", "A shell's centre is the mean energy of the middle 80% of its filled states, over all its element's atoms, and its marks are the means around their 10% and 90% points. Its count includes its share of the bonds, so a formally empty shell has one too.", "Energies are from the valence-band top, and states are counted down to −12 eV, or −17 for Ta 5d, Ga 4s and Ga 4p. A shell may have gaps between its marks, so its centre is a mean and needn't be a level. Weight in a distant band can pull a mark far out, and the centre too.", "The shares of the highest filled and the lowest empty state are means over any states that are degenerate with them. Those within 0.3 eV can differ, since a flatter band nearby can outweigh that state.", "The rest of the states lies in shells that aren't named, such as most elements' outer s, or in no orbital, as between the atoms. Most metals' empty p shells aren't projected on, so their neighbours' counts and shares take in part of that weight.", "These states are calculated without spin–orbit coupling, which would split Ta 5d.", "The remaining notes are on the crystal's structure and ground state.", "r²SCAN puts the magnetic metals Cr, Fe and Co too low in energy beside many of their compounds, so one that has been made can seem unstable, most of all where that element is among its competing phases.", "r²SCAN can choose the wrong magnetic order, or give one to a crystal that really has none."], "caution": "The crystal's structure or ground state is in some doubt; see the notes after the results.", "values": {"filled_shells": {"Ta 5d": {"electrons_per_atom": 4.2, "centre_eV": -2.94, "lower_mark_eV": -6.1, "upper_mark_eV": -0.5}, "Co 3d": {"electrons_per_atom": 7.9, "centre_eV": -1.95, "lower_mark_eV": -3.7, "upper_mark_eV": -0.7}, "Cu 3d": {"electrons_per_atom": 9.6, "centre_eV": -3.84, "lower_mark_eV": -4.8, "upper_mark_eV": -2.1}, "Ga 4s": {"electrons_per_atom": 1.1, "centre_eV": -7.91, "lower_mark_eV": -9.7, "upper_mark_eV": -3.7}, "Ga 4p": {"electrons_per_atom": 2.8, "centre_eV": -3.86, "lower_mark_eV": -6.7, "upper_mark_eV": -0.9}}, "shares_within_0.3_eV_of_the_valence_band_top_percent": {"Co 3d": 39, "Ta 5d": 32, "Cu 3d": 13, "Ga 4p": 11, "the rest": 5}, "shares_within_0.3_eV_of_the_conduction_band_bottom_percent": {"Co 3d": 55, "Ta 5d": 25, "Ga 4p": 7, "Cu 3d": 3, "Ga 4s": 1, "the rest": 9}, "shares_of_the_highest_filled_state_percent": {"Co 3d": 64, "Ta 5d": 20, "Ga 4p": 7, "Cu 3d": 6, "the rest": 3}, "shares_of_the_lowest_empty_state_percent": {"Co 3d": 35, "Ta 5d": 34, "Ga 4p": 10, "Cu 3d": 4, "Ga 4s": 1, "the rest": 15}}, "structure": {"cell": {"a": 5.955}, "sites": [["Ta", "4a", 0, 0, 0], ["Co", "4c", 0.25, 0.25, 0.25], ["Cu", "4d", 0.75, 0.75, 0.75], ["Ga", "4b", 0.5, 0.5, 0.5]], "relaxed_in": "r²SCAN", "starting_structure": "a calculated one from the Open Quantum Materials Database"}, "ground_state": {"method": "r²SCAN", "program": "our DFT code", "energy_above_hull_meV_per_atom": 143, "magnetic_order": "antiferromagnetic"}, "notes_on_the_results": {"notes": ["The remaining notes are on the crystal's structure and ground state.", "Calculated moments can open a gap as narrow as this crystal's in one that is really a metal, as r²SCAN's do in TaSe₂, though a real gap may also be wider."]}, "run_times": {"this_property": ["Our DFT code, r²SCAN single point with density of states (8 atoms, 8×8×8 k-mesh, 16×16×16 k-mesh for the density of states, spin-polarised): 57 s on 16 vCPUs (Intel Xeon)."]}}